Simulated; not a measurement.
{"formula": "Sc6CuAs2", "space_group": "P-62m", "property": "a calculation that gave no result", "of": {"calculation": "magnetocrystalline anisotropy", "settings": {"functional": "r2SCAN", "self-consistent": false}}, "method": {"name": "magnetocrystalline anisotropy, for the crystal as relaxed in r²SCAN", "program": "dft"}, "notes": ["The remaining notes are on the crystal's structure and ground state.", "r²SCAN can give a metal moments that are too large, or that the real one lacks, and can choose the wrong order."], "structure": {"cell": {"a": 7.349, "c": 3.873}, "sites": [["Sc", "3f", 0.4112, 0, 0], ["Sc", "3g", 0.7518, 0, 0.5], ["Cu", "1a", 0, 0, 0], ["As", "2d", "1/3", "2/3", 0.5]], "relaxed_in": "r²SCAN", "starting_structure": "a calculated one from the Alexandria database"}, "ground_state": {"method": "r²SCAN", "program": "dft", "energy_above_hull_meV_per_atom": 23, "magnetic_order": "ferromagnetic"}, "notes_on_the_results": {"notes": ["The anisotropy is not settled, since the spins' response to spin–orbit coupling could not be solved."]}, "run_times": {"this_calculation": ["r²SCAN single point with force-theorem magnetic anisotropy, stopped by an error (9 atoms, 250 k-points, spin-polarised): 27 s on 16 vCPUs (AMD EPYC)."]}}